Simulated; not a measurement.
{"formula": "PdO2", "space_group": "P4_2/mnm", "property": "surface energy and work function", "of": {"face": "(1 0 1)", "termination": "O, with Pd at 0.79 Å beneath it as cut"}, "method": {"name": "r²SCAN on a slab", "program": "dft", "known_error": "In our r²SCAN tests on four faces of Fe and Ni, work functions were 0.25 to 1.0 eV too low, and Fe's mean surface energy matched measurement; other magnets' are untested."}, "notes": ["The slab was started in the crystal's magnetic order, and no other was tried at the face.", "The surface stress is rough: in our test on one face of a metal, it went from 0.8 to 1.9 N/m with the mesh and the thickness.", "The cut breaks 16.1 Pd–O (1.99 Å) bonds per nm², for the two new faces together.", "The slab is bare and stoichiometric. A learned potential (PET-OMat) chose its cut and starting positions, from which r²SCAN relaxed it, with its middle held. A reconstruction may have been missed, and no other thickness was tried.", "The remaining notes are on the crystal's structure and ground state.", "A real form can lie above another if it is made at high pressure or temperature. DFT can also misrank two forms, as r²SCAN puts rutile above anatase, and hcp Co above bcc.", "Without a U, r²SCAN can turn an insulating oxide or halide with moments into a metal.", "r²SCAN can give a metal moments that are too large, or that the real one lacks, and can choose the wrong order."], "caution": "Some of these results are doubtful; see the notes after them.", "values": {"surface_energy_J_per_m2": 1.57, "work_function_eV": 6.55, "tensile_surface_stress_averaged_over_directions_N_per_m": 2.8, "outer_atoms_move_out_from_slab_middle_A": {"O": 0.06}}, "structure": {"cell": {"a": 4.52, "c": 3.14}, "sites": [["Pd", "2a", 0, 0, 0], ["O", "4f", 0.3082, 0.3082, 0]], "relaxed_in": "r²SCAN", "starting_structure": "a calculated one from the Materials Project", "slab": {"atoms": 24, "thickness_A": 10.3, "surface_cell": {"a": 4.52, "b": 5.5, "gamma": 90.0}}}, "ground_state": {"method": "r²SCAN", "program": "dft", "energy_above_hull_meV_per_atom": 47, "magnetic_order": "ferromagnetic", "kind_of_order_is_decided_in_this_method": false}, "notes_on_the_results": {"notes": ["Relaxed in a learned potential, the crystal itself gains a little by distorting, which may have lowered this surface energy by up to 0.09 J/m².", "The remaining notes are on the crystal's structure and ground state.", "The crystal lies 47 meV per atom above another structure of this formula, one built by analogy with a form of PtO₂, in space group Pnnm.", "The magnetic order is undecided, since the lowest states are too close to rank with confidence."]}, "run_times": {"this_property": ["The learned potential PET-OMat, first guess at the structure, which DFT may not use (6 atoms): 10 s on 4 vCPUs (Intel Xeon).", "The learned potential PET-OMat, screening and relaxations of candidate slabs, 4 runs (at most 96 atoms): from 42 s (1 face) to 6.9 min (13 faces) on 16 vCPUs, summing to 11 min.", "r²SCAN relaxation in a fixed cell, 4 runs (spin-polarised, cell with vacuum): from 24 s (24 atoms, 64 k-points, 5 steps) to 3.3 min (48 atoms, 36 k-points, 6 steps) on 16 vCPUs (AMD EPYC), summing to 6.1 min.", "r²SCAN single point, 12 runs (spin-polarised): from 11 s (6 atoms, 3,024 k-points) to 3.3 min (48 atoms, 72 k-points, cell with vacuum) on 16 vCPUs (AMD EPYC), summing to 10 min.", "Together these used 7.2 vCPU-hours.", "These runs were for 4 cuts of its faces together."]}}